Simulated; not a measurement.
{"formula": "EuFeOSe", "space_group": "Cmc2_1", "property": "magnetic ground state among collinear orders", "method": {"name": "r²SCAN", "program": "dft", "known_error": "On insulators without a U in our tests, it told rightly whether a magnet has a net moment or is an antiferromagnet in 124 of 135, missed measured ordered moments by 0.4 μB on average, and gave an order to 9 of 22 that really have none. Its competing phases and elements may have used any of our builds. Put on one zero, their energies agreed within 0.13 meV per atom in nine of ten, but about one magnetic run in fifty ended in another state."}, "notes": ["The moments are spins alone, and a site's is that within a sphere whose radius is about 0.4 of its atom's shortest bond.", "r²SCAN can make the volume of a compound of divalent Eu 5% too small.", "r²SCAN puts europium's filled 4f states too high, so the real gap may be much wider than r²SCAN's.", "r²SCAN puts the magnetic metals Cr, Fe and Co too low in energy beside many of their compounds, so this crystal's energy above the hull may be too high."], "caution": "Some of these results are doubtful; see the notes after them.", "values": {"magnetic_order": "antiferromagnetic", "kind_of_order_is_decided_in_this_method": true, "net_moment_μB_per_formula_unit": 0.0, "site_moments_μB": {"Eu": [6.61, -6.61], "Fe": [3.0, -3.0], "O": [0.03, -0.03], "Se": [0.1, -0.1]}, "list_of_orders": [{"order": "the ground state's order (spins opposed in all of the Fe–Fe pairs at 3.29 Å, none at 4.06 Å, none at 6.46 Å and all of the Eu–Fe pairs at 3.42 Å)", "energy_meV_per_magnetic_atom": -94}, {"order": "spins opposed in all of the Fe–Fe pairs at 3.29 Å, none at 4.06 Å, all at 6.46 Å and all of the Eu–Fe pairs at 3.42 Å", "energy_meV_per_magnetic_atom": -90}, {"order": "spins opposed in all of the Fe–Fe pairs at 3.29 Å, none at 4.06 Å, all at 6.46 Å and half of the Eu–Fe pairs at 3.42 Å", "energy_meV_per_magnetic_atom": -84}, {"order": "Eu opposed to Fe (spins opposed in none of the Fe–Fe pairs at 3.29 Å, none at 4.06 Å, none at 6.46 Å and all of the Eu–Fe pairs at 3.42 Å)", "energy_meV_per_magnetic_atom": -75}, {"order": "parallel spins", "energy_meV_per_magnetic_atom": 0}]}, "structure": {"cell": {"a": 4.06, "b": 13.056, "c": 6.047}, "sites": [["Eu", "4a", 0, 0.1616, 0], ["Fe", "4a", 0, 0.4489, 0.1239], ["O", "4a", 0, 0.4334, 0.4377], ["Se", "4a", 0, 0.1554, 0.4996]], "relaxed_in": "r²SCAN", "starting_structure": "a calculated one from the Open Quantum Materials Database"}, "ground_state": {"method": "r²SCAN", "program": "dft", "energy_above_hull_meV_per_atom": 58}, "notes_on_the_results": {"notes": ["By their coarse meshes of k-points, the list's energies can be several meV off.", "Another structure of this formula, one built by analogy with a form of EuCuOSe, in space group P4/nmm, lies 7 meV per atom below the crystal.", "Fe spins are opposed in all of the Fe–Fe pairs at 3.30 Å and in none at 4.06 Å. Eu spins are parallel out to 4.31 Å, and opposed in all of the Eu–Eu pairs at 5.19 Å and in none at 6.05 Å.", "This is the lowest state found from 14 collinear starts. The list's distances and energies, per Eu or Fe atom, are from rougher runs with fewer k-points, on the structure relaxed from parallel spins. With the two compared states relaxed and with the full k-points, this state lies 101 meV per Eu or Fe atom below parallel spins. The list leaves out further states, from −76 up. In the list, the states at −75 and 0 are metals."]}}